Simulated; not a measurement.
{"formula": "La3MgPt8", "space_group": "R3m", "property": "Bader charges", "method": {"name": "r²SCAN, with Bader's analysis of the density", "program": "our DFT code", "known_error": "In our tests on over 100 crystals, our DFT code's and VASP's mean charges of an element differed by 0.01 e in the median, and by about 0.3 e at most, in perchlorates, where our DFT code's match a calculation with all the electrons."}, "notes": ["Sites are numbered by element in the order of the structure's list, and are given only where an element's atoms differ by 0.05 e or more.", "A Bader charge is not an oxidation state: in a salt it's usually smaller, and in an alloy it also counts how the atoms share the space.", "Our own script averages the atoms' charges, and gives any maximum of the density on a bond between two like atoms of a non-metal or metalloid to those atoms.", "Electrons between the atoms, as in an electride, count as an atom's unless the density has a maximum there.", "The values leave out spin–orbit coupling."], "values": {"mean_charges_e": {"La": 1.56, "Mg": 1.52, "Pt": -0.78}, "charges_of_unlike_sites_e": {"Pt1": -0.81, "Pt2": -0.73, "Pt3": -0.77, "Pt4": -0.78}, "mean_basin_volumes_Å3": {"La": 19.6, "Mg": 7.3, "Pt": 20.8}}, "structure": {"cell": {"a": 5.478, "c": 26.811}, "sites": [["La", "3a", 0, 0, 0], ["La", "3a", 0, 0, 0.1279], ["La", "3a", 0, 0, 0.5119], ["Mg", "3a", 0, 0, 0.6368], ["Pt", "3a", 0, 0, 0.3162], ["Pt", "3a", 0, 0, 0.8168], ["Pt", "9b", 0.1675, 0.8325, 0.3991], ["Pt", "9b", 0.1673, 0.8327, 0.901]], "relaxed_in": "r²SCAN", "starting_structure": "a calculated one from the Alexandria database"}, "ground_state": {"method": "r²SCAN", "program": "our DFT code", "energy_above_hull_meV_per_atom": 28, "magnetic_order": "none"}, "run_times": {"this_property": ["Our DFT code, r²SCAN single point with Bader charges (12 atoms, 500 k-points): 74 s on 4 vCPUs (AMD EPYC)."]}}